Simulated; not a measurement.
{"formula": "Ni2InSbO6", "space_group": "R3", "property": "band gap", "method": {"name": "HSE06, without phonons or spin–orbit coupling, but for the values that name the coupling", "program": "dft", "known_error": "In our tests on 44 magnetic insulators of 3d metals, HSE06 missed the measured gap, mostly an edge of absorption, by 0.7 eV on average, and was usually too wide."}, "notes": ["The least direct gap is taken within one spin.", "HSE06's band edges were sought on its k-mesh, at points where the ground state's bands lie at or near their edges, and where its own levels pointed to a narrower gap. So a place that symmetry doesn't fix is usually taken from those bands, and is only rough.", "Excitations within a partly filled d shell can absorb light far below this gap.", "That is with the moments along c, and is only an estimate, since a magnet's band edges may be other states in the two methods.", "Coordinates of k are in the reciprocal axes of the conventional cell.", "The remaining notes are on the crystal's structure and ground state.", "r²SCAN+U can choose the wrong magnetic order, or give one to a crystal that really has none."], "values": {"band_gap_eV": 2.95, "gap_type": "indirect", "valence_top_at": "near k = (0.45, −0.11, 0.43)", "conduction_bottom_at": "Γ", "least_direct_gap_eV": 3.0, "least_direct_gap_at": "Γ", "band_gap_with_spin_orbit_eV": 2.95, "sizes_of_the_largest_moments_within_atomic_spheres_μB": {"Ni": 1.7}}, "measured": ["Measured: ordered moment 1.89 μB (for Ni, at 1.7 K, by neutron diffraction, on a powder).", "Measured: ordered moment 1.89 μB (trigonal corundum-related Ni3TeO6 type, for Ni, 1.7 K, neutron powder diffraction)."], "structure": {"cell": {"a": 5.228, "c": 14.067}, "sites": [["Ni", "3a", 0, 0, 0], ["Ni", "3a", 0, 0, 0.4946], ["In", "3a", 0, 0, 0.2064], ["Sb", "3a", 0, 0, 0.6972], ["O", "9b", 0.0137, 0.7162, 0.6015], ["O", "9b", 0.0254, 0.3468, 0.7625]], "relaxed_in": "r²SCAN+U (U = 2.4 eV on Ni)", "starting_structure": "a calculated one from the Materials Project"}, "ground_state": {"method": "r²SCAN+U", "program": "dft", "energy_above_hull_meV_per_atom": 3, "band_gap_eV": 2.02, "band_gap_with_spin_orbit_eV": 2.02, "magnetic_order": "ferrimagnetic"}, "notes_on_the_results": {"notes": ["Both edges belong to the spin of the positive moments.", "Spin–orbit coupling doesn't change the gap in r²SCAN+U on this structure, and so is taken not to change HSE06's.", "The remaining notes are on the crystal's structure and ground state.", "Its opposed Ni moments are equal, as in an antiferromagnet, and it counts as ferrimagnetic only because no symmetry relates their sites."]}, "run_times": {"this_property": ["HSE06 single point with band energies (10 atoms, 4×4×4 k-mesh, bands at 2 k-points, spin-polarised): 2.0 min on 16 vCPUs (AMD EPYC)."]}}